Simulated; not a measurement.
{"formula": "La3Ir2Si4", "space_group": "C2/m", "property": "optical response and colour of a metal", "method": {"name": "r²SCAN", "program": "dft", "known_error": "In our tests on 21 metals, its reflectance near 633 nm missed the measured one by 4 percentage points in the median, but by 19 to 28 in copper, TiN and AuAl₂, and in an earlier test by 38 in VN."}, "notes": ["The spectrum is that of independent particles, without local fields or spin–orbit coupling. The free electrons' damping isn't calculated, but taken as 0.1 eV. The transitions between bands are smeared by 0.1 eV, and their lifetimes, which would smooth peaks and dips, are left out.", "A reflectance is a flat surface's at normal incidence, and the colour is that of its mirror reflection in daylight. They and ε are means over polarisations. The film is free-standing and has that mean ε, and the sunlight is AM1.5G. The sphere is far smaller than the wavelength, and a value for a range is a mean over photon energy.", "r²SCAN misplaces the f levels of La, so the transitions from or to them are unreliable.", "The lowest plasmon is taken as the first energy at which ε₁ rises through zero with an ε₂ under 2, or under 5 if that zero is sharp. The strongest peak of energy loss can lie far higher. Over 8 eV ε₁ often grazes zero, so the plasmon can be many eV wide, and another zero could have counted. Its energy hasn't been tested against measurement."], "values": {"unscreened_plasma_energy_of_free_electrons_eV": 2.88, "least_unscreened_plasma_energy_over_polarisations_eV": 2.43, "polarisation_of_plasmon_and_onset": "in the direction in which the crystal conducts best", "lowest_plasmon_eV": 14.97, "interband_onset_eV": null, "reflectance_percent": {"450 nm": 43, "550 nm": 48, "633 nm": 50, "650 nm": 49}, "permittivity_at_633_nm": {"ε1": 3.5, "ε2": 18}, "interband_ε2": {"0.5 eV": 43, "0.75 eV": 31, "1 eV": 26, "1.25 eV": 25, "1.5 eV": 23, "2 eV": 18, "3 eV": 13, "5 eV": 9.8}, "colour_CIELAB": {"L*": 75, "a*": 0, "b*": 5, "C*": 5}, "sunlight_absorbed_by_an_opaque_piece_percent": 49, "daylight_through_a_10_nm_film_percent": 28, "width_of_hyperbolic_range_eV": 0.0, "absorption_of_a_small_sphere_in_water_um2_per_um3": {"400 to 700 nm": 15, "700 to 1350 nm": 5.5}, "mean_interband_ε2_from_800_to_2500_nm": 28}, "structure": {"cell": {"a": 11.719, "b": 4.186, "c": 8.243, "beta": 109.1}, "sites": [["La", "2a", 0, 0, 0], ["La", "4i", 0.398, 0, 0.3116], ["Ir", "4i", 0.2994, 0, 0.6415], ["Si", "4i", 0.1184, 0, 0.3957], ["Si", "4i", 0.2787, 0, 0.9234]], "relaxed_in": "r²SCAN", "starting_structure": "a calculated one from the Alexandria database"}, "ground_state": {"method": "r²SCAN", "program": "dft", "energy_above_hull_meV_per_atom": 72, "magnetic_order": "none"}, "notes_on_the_results": {"notes": ["The free electrons' plasma energy is 2.88 eV (3.2 along b, 3.0 at 19° from a and 2.4 at 38° from c). The plasmon is given for light polarised in the direction in which the crystal conducts best. That polarisation's ε₁ first rises through zero at 0.86 eV, but with an ε₂ of 28 that is too damped to count as a plasmon. The lowest zero that is sharp, or has little loss, is the plasmon at 14.97 eV.", "For light polarised in the direction in which the crystal conducts best, the ε₂ of the transitions between bands is already over 1 at 0.3 eV, the lowest energy that is looked at, so no onset is given. A clear window, in which it stays under 1 just above the plasmon, is looked for only where the plasmon lies under 5 eV.", "At 633 nm, by axis, ε is −2.5 + 21i at 35° from a, 5.9 + 18i along b and 7.2 + 16i at 54° from c. Depending on the polarisation, the reflectance runs from 45 to 56%, a contrast of 11 points.", "The absorption of a small sphere of it in water has no strong, clear peak between 0.5 and 5 eV, but rises to 50 μm² per μm³ by 5 eV. The sphere's plasmon needs ε₁ near −3.5 and a small ε₂.", "From 1.61 eV to 2.65 eV, ε₁ is negative for one polarisation and positive for another, and that is the widest of several such stretches. But to count as hyperbolic it has to be larger in size than ε₂ in both, and no such range is 0.05 eV wide. Within that stretch it comes nearest at 2.32 eV, where ε is −3.8 + 15i at 21° from c and 5.6 + 12i at 40° from a.", "The remaining notes are on the crystal's structure and ground state.", "Another structure of this formula, one from Alexandria in space group C2/m too but with its atoms arranged differently, lies 20 meV per atom below the crystal."]}, "run_times": {"this_property": ["r²SCAN single point with independent-particle optics (9 atoms, 392 k-points, 196-point k-mesh for the optics, 144 bands, k·p interpolation between the k-points): 23 s on 16 vCPUs (AMD EPYC)."]}}